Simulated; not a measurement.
{"formula": "AgNi2TeO6", "space_group": "P1", "property": "band gap and magnetic moments under pressure", "method": {"name": "r²SCAN+U (U = 2.4 eV on Ni), from cells of slightly less and more volume with the shape and atoms relaxed, at 0 K", "program": "dft", "known_error": "In our tests of r²SCAN on nine mostly stiff crystals without moments, the gap's dE/d ln V was on average 1.0 eV from the measured one and its dE/dP 7 meV per GPa, though a soft crystal's error per GPa can be many times that, and those tests say nothing of a magnet's slopes."}, "notes": ["The slopes leave out spin–orbit coupling, which can change them.", "The remaining notes are on the crystal's structure and ground state.", "r²SCAN+U can choose the wrong magnetic order, or give one to a crystal that really has none."], "caution": "The crystal's structure or ground state is in some doubt; see the notes after the results.", "values": {"gap_slope_with_pressure_meV_per_GPa": -7.3, "gap_slope_with_log_volume_eV": 1.1, "least_direct_gap_slope_with_log_volume_eV": 1.65, "log_moment_slope_with_log_volume": 0.13, "hydrostatic_bulk_modulus_GPa": 151}, "structure": {"cell": {"a": 5.133, "b": 5.263, "c": 5.537, "alpha": 63.52, "beta": 89.52, "gamma": 61.17}, "sites": [["Ag", "1a", 0, 0, 0], ["Ni", "1a", 0.2056, 0.5874, 0.6055], ["Ni", "1a", 0.7228, 0.5579, 0.1406], ["Te", "1a", 0.5159, 0.9694, 0.5422], ["O", "1a", 0.1336, 0.0868, 0.3385], ["O", "1a", 0.3249, 0.1036, 0.8081], ["O", "1a", 0.46, 0.4032, 0.359], ["O", "1a", 0.5602, 0.5457, 0.7997], ["O", "1a", 0.7863, 0.7805, 0.3402], ["O", "1a", 0.9066, 0.7612, 0.8135]], "relaxed_in": "r²SCAN+U (U = 2.4 eV on Ni)", "starting_structure": "a calculated one from the Alexandria database"}, "ground_state": {"method": "r²SCAN+U", "program": "dft", "energy_above_hull_meV_per_atom": 44, "band_gap_eV": 0.24, "band_gap_with_spin_orbit_eV": 0.24, "magnetic_order": "ferrimagnetic"}, "notes_on_the_results": {"notes": ["With 1% less and more volume (steps of 0.01 in ln V), and the shape and atoms relaxed, in the same magnetic order, the pressure changes by +1.55 and −1.47 GPa, which is a bulk modulus of 151 GPa. Each 1% of volume changes a by 0.24%, b by 0.30% and c by 0.26%, and the angles too.", "The r²SCAN+U gap changes by −12 meV when squeezed and by +10 meV when stretched, so dE/d ln V is 1.10 eV and dE/dP is −7.3 meV per GPa.", "The least direct gap changes by −17 meV when squeezed and by +16 meV when stretched, so its dE/d ln V is 1.65 eV and its dE/dP is −10.9 meV per GPa.", "The integral of the spin density's size, which is 0.46 μB per atom, changes by −0.13% when squeezed and by +0.12% when stretched, so d ln m/d ln V is 0.13. The net moment doesn't change.", "The remaining notes are on the crystal's structure and ground state.", "The crystal's relaxation began in space group R3 with 10 atoms in the primitive cell, and didn't keep that symmetry.", "The crystal has moments on Ag, which has no U, and in our tests on such compounds so narrow a gap in r²SCAN+U was typically a seventh of HSE06's."]}, "run_times": {"this_property": ["r²SCAN+U relaxation in a fixed cell, 9 runs (20 atoms, 168 k-points, spin-polarised): from 69 s (3 steps) to 3.2 min (5 steps) on 16 vCPUs (AMD EPYC), summing to 21 min.", "r²SCAN+U single point, 3 runs (10 atoms, spin-polarised): from 26 s (7×7×7 k-mesh) to 31 s (392 k-points) on 16 vCPUs (AMD EPYC), summing to 84 s.", "r²SCAN+U single point with band energies, 3 runs (10 atoms, spin-polarised): from 46 s (392 k-points, bands at 589 k-points) to 51 s (7×7×7 k-mesh, bands at 549 k-points) on 16 vCPUs (AMD EPYC), summing to 2.5 min.", "Together these used 6.6 vCPU-hours."]}}